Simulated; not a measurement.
{"formula": "RbBi3S5", "space_group": "Pnma", "property": "lattice thermal conductivity", "of": {"temperature_K": 300}, "method": {"name": "the phonons' Boltzmann equation with three-phonon, four-phonon and isotope scattering, and wave-like tunnelling between branches, on forces from r²SCAN+rVV10", "program": "The DFT code, phono3py 4.13 and FourPhonon 1.3, with our own scripts for the force constants", "known_error": "In our test of r²SCAN near 300 K on 7 crystals with such strongly damped phonons, it was typically a factor of 1.4 from the measured value, and mostly too low."}, "notes": ["The crystal is taken as perfectly ordered, and any mixing of its elements on one kind of site, as in a solid solution, would usually lower the conductivity, and greatly if their masses differ widely.", "The conductivity is a mean over directions, for the perfect lattice as it is at 0 K, whether or not that survives to this temperature.", "The force constants were fitted to the forces in 40 randomly displaced supercells, with Born charges found by perturbation theory with r²SCAN.", "The strongest bonds set the cubic forces' share, which says little of a loosely held atom.", "The carriers' medians are weighted by the heat that each mode carries, and that of the free path needn't be the product of the other two. These medians follow whichever modes still carry the heat, so more scattering can raise them.", "The carriers' speed along a direction is only its part that way, and the figures that name no direction are of the mean.", "Branches are counted from the lowest at each wavevector.", "The phonons' mesh has 165 wavevectors, and a listed mode's share of the heat is that of all its equivalent wavevectors together. The modes nearest Γ also stand for the longer waves that the mesh misses, so their shares, and those of the lowest frequencies, depend on the mesh.", "Tunnelling between branches is in the conductivity, and is left out of the shares of the heat and of the medians.", "An element's sites are numbered in the order in which the structure lists them.", "Wavevectors q are in the reciprocal axes of the conventional cell.", "The vibrations are calculated without spin–orbit coupling, which can shift them with such heavy atoms.", "The remaining notes are on the crystal's structure and ground state.", "Without spin–orbit coupling, the gap in r²SCAN+rVV10 of a compound of Pb, Bi or Po can be far wider than the real one, as it is in PbTe and Bi₂Te₃.", "With spin–orbit coupling a gap in r²SCAN+rVV10 is usually too narrow, so it needn't be nearer the real one than the gap without."], "caution": "Some of these results are doubtful; see the notes after them.", "values": {"conductivity_W_per_m_K": 0.84, "conductivity_by_axis_W_per_m_K": {"a": 0.47, "b": 1.6, "c": 0.47}, "isotopically_pure_conductivity_W_per_m_K": 0.84, "conductivity_in_100_nm_grains_W_per_m_K": 0.75, "conductivity_by_axis_within_one_100_nm_grain_W_per_m_K": {"a": 0.42, "b": 1.4, "c": 0.4}, "frequency_below_which_heat_is_carried_in_100_nm_grains_cm-1": {"50%": 33, "90%": 145}, "percent_of_heat_by_the_lowest_three_branches_in_100_nm_grains": 29, "lattice_thermal_diffusivity_mm2_per_s": 0.59, "isochoric_heat_capacity_MJ_per_m3_K": 1.41, "heat_carriers": {"median_free_path_nm": 8.5, "median_speed_km_per_s": 1.2, "median_lifetime_ps": 7.2, "percent_of_heat_capacity_that_carries_half_the_heat": 1.7}, "heat_carriers_along_the_best_direction": {"median_speed_km_per_s": 1.2, "median_lifetime_ps": 6.0, "percent_of_heat_capacity_that_carries_half_the_heat": 1.8}, "heat_carriers_along_the_worst_direction": {"median_speed_km_per_s": 0.87, "median_lifetime_ps": 18, "percent_of_heat_capacity_that_carries_half_the_heat": 0.13}, "frequency_below_which_heat_is_carried_cm-1": {"50%": 30, "90%": 127}, "percent_of_heat_by_frequency_cm-1": {"0 to 20": 28, "20 to 40": 33, "40 to 60": 15, "60 to 80": 9, "80 to 100": 3, "100 to 120": 1, "120 to 140": 2, "140 to 160": 3, "160 to 180": 1, "180 to 200": 1, "over 200": 4}, "percent_of_heat_by_branch": {"1": 16, "2": 13, "3": 6, "4": 6, "5": 4, "6": 4, "7 to 108": 52}, "modes_that_carry_the_most_heat": [{"branch": 7, "at": "q = (0, 1/11, 1/3)", "equivalent_wavevectors": 4, "frequency_cm-1": 29, "speed_km_per_s": 3.0, "lifetime_ps": 13, "percent_of_heat": 4.0}, {"branch": 1, "at": "q = (0, 1/11, 1/3)", "equivalent_wavevectors": 4, "frequency_cm-1": 15, "speed_km_per_s": 1.5, "lifetime_ps": 31, "percent_of_heat": 2.2}, {"branch": 1, "at": "q = (1/5, 1/11, 1/3)", "equivalent_wavevectors": 8, "frequency_cm-1": 15, "speed_km_per_s": 1.5, "lifetime_ps": 16, "percent_of_heat": 2.1}, {"branch": 2, "at": "q = (1/5, 1/11, 0)", "equivalent_wavevectors": 4, "frequency_cm-1": 16, "speed_km_per_s": 1.6, "lifetime_ps": 27, "percent_of_heat": 2.1}, {"branch": 3, "at": "q = (1/5, 0, 0)", "equivalent_wavevectors": 2, "frequency_cm-1": 17, "speed_km_per_s": 2.5, "lifetime_ps": 20, "percent_of_heat": 2.0}, {"branch": 7, "at": "q = (1/5, 1/11, 0)", "equivalent_wavevectors": 4, "frequency_cm-1": 30, "speed_km_per_s": 2.5, "lifetime_ps": 9.4, "percent_of_heat": 1.9}, {"branch": 1, "at": "q = (0, 1/11, 0)", "equivalent_wavevectors": 2, "frequency_cm-1": 12, "speed_km_per_s": 1.7, "lifetime_ps": 31, "percent_of_heat": 1.9}, {"branch": 4, "at": "q = (0, 0, 1/3)", "equivalent_wavevectors": 2, "frequency_cm-1": 15, "speed_km_per_s": 2.4, "lifetime_ps": 23, "percent_of_heat": 1.9}], "heat_capacity_weighted_anharmonic_linewidth_percent_of_frequency": 5.4, "cubic_forces_at_classical_thermal_displacements_percent_of_harmonic": 20, "four_phonon_percent_of_heat_carrying_phonons_scattering": 14, "tunnelling_percent_of_conductivity": 33}, "structure": {"cell": {"a": 11.758, "b": 4.063, "c": 21.107}, "sites": [["Rb", "4c", 0.0036, 0.25, 0.1083], ["Bi", "4c", 0.1317, 0.25, 0.6434], ["Bi", "4c", 0.1492, 0.25, 0.307], ["Bi", "4c", 0.324, 0.25, 0.9739], ["S", "4c", 0.0148, 0.25, 0.4191], ["S", "4c", 0.2151, 0.25, 0.8663], ["S", "4c", 0.2418, 0.25, 0.1875], ["S", "4c", 0.2996, 0.25, 0.5257], ["S", "4c", 0.4902, 0.25, 0.759]], "relaxed_in": "r²SCAN+rVV10", "starting_structure": "a calculated one from the Materials Cloud three-dimensional crystals database, as copied in the data set Massive Atomic Diversity"}, "ground_state": {"method": "r²SCAN+rVV10", "program": "dft", "energy_above_hull_meV_per_atom": 0, "magnetic_order": "none"}, "notes_on_the_results": {"notes": ["The conductivity would be 13% higher without four-phonon scattering, and 3% lower in the relaxation-time approximation.", "Our own correction for the longest sound waves, which phono3py's mesh samples poorly, gives 9% of the conductivity.", "The grains' walls are taken to scatter every phonon. The conductivity in grains includes 0.28 W/(m K) of tunnelling, which was calculated again with the walls' scattering added to the modes' widths. The values by axis within one grain include tunnelling.", "Tunnelling isn't calculated again for the mean values without four-phonon scattering and with one isotope of each element, but is held at 0.28 W/(m K).", "By the fitted force constants, the lowest optical mode at Γ is 16 cm⁻¹, moving the atoms mostly along b, with 74% of its kinetic energy on Bi (34% on Bi3 and 26% on Bi1), 15% on S and 11% on Rb; and the lowest mode of the waves that double the cell, at q = (0, 0, 1/2), is 10 cm⁻¹, moving the atoms mostly along b, with 73% of its kinetic energy on Bi (27% on Bi3 and 25% on Bi1), 17% on S and 10% on Rb. Under 40 cm⁻¹ the fit can be off by tens of cm⁻¹, and can hide a weak instability. A mode can be low because its atoms are heavy, so these shares needn't show which atom is held most loosely.", "At 300 K its phonons are strongly damped. Heat then also shifts their frequencies, which is left out, and can change the value by a third or more.", "A separate calculation of its harmonic spectrum, by frozen waves, found no imaginary mode at its own wavevectors.", "The remaining notes are on the crystal's structure and ground state.", "The ground state's band edges weren't searched for again with spin–orbit coupling, so its gap with that may be too wide."]}, "run_times": {"this_property": ["Drawing of randomly displaced supercells: 3 s on 4 vCPUs (AMD EPYC).", "r²SCAN+rVV10 single point, 44 runs: from 24 s (108 atoms, 4 k-points) to 3.5 min (180 atoms, 4 k-points) on 16 vCPUs, summing to 42 min.", "r²SCAN DFPT permittivity and Born charges with their ground state (36 atoms, 16 k-points, 54-point k-mesh for the density and further k-points of its own for the field's response): 4.1 min on 16 vCPUs (Intel Xeon).", "phono3py and FourPhonon, phonon Boltzmann transport with three-phonon scattering and randomly sampled four-phonon processes, after a fit of force constants to given forces (36 atoms, 165 three-phonon q-points): 7.8 min on 16 vCPUs (AMD EPYC).", "Together these used 14 vCPU-hours."]}}